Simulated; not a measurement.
{"film": "amorphous InGaZnO₄", "defect": "one added H", "method": "Plane-wave PAW DFT in VASP 6.6.1, with the potentials In_d, Ga_d_GW, Zn, O and H, at 450 eV, in a periodic amorphous cell of about 72 metal atoms, made self-consistent at the one k-point (¼, ¼, ¼). Each run begins with a rough one in PBEsol, which in a charged cell gives a BRMIX warning, as it starts from neutral atoms. Every run is a single point at a structure that r²SCAN relaxed in our DFT code, in a cell that a learned potential had quenched. A defect's structure is a minimum from a search about one site. It needn't be the lowest there, nor its charge the stable one. The cell has one defect for about 100 O, and a uniform background cancels any charge. Its O are matched to the perfect film's by the least movement, which also names any vacant site, and a distance from the defect is from the nearest of that site and its H. r²SCAN and LAK are meta-GGAs, and HSE06 is a screened hybrid. A quadrupole coupling, as NMR sees it, is C_Q = eQV_zz/h, where V_zz is the largest principal value in size of the electric field gradient at the nucleus, with the atoms at rest and no spin. η is that tensor's asymmetry, from 0 to 1, and near 1 the sign of C_Q means little. Q is 2.85783 for ²H, −25.58 for ¹⁷O, 772 for ¹¹⁵In, 107 for ⁷¹Ga and 122 for ⁶⁷Zn, in mb (Pyykkö, Mol. Phys. 116, 1328, 2018), the last good to 8%. The cores are frozen, so their polarisation is left out. The atoms described are any H, any hydroxyl's O, the nearest metal to any H on metal and, where electrons are trapped, the nearby metal or pair of metals whose spheres gain most s electrons in r²SCAN. Beside an H, those must also match the metals that hold the electrons in our DFT code. If that leaves no O or no metal, the most changed one is added, which is that within 4 Å whose 1s level the defect moves most, up or down. In, Ga and Zn count as bonded to O within 2.65, 2.35 and 2.5 Å, and to H within 2.45, 2.2 and 2.25, and H to O within 1.3.", "film's_making": "The film is modelled by 8 cubic, periodic and stoichiometric cells of 168 atoms, with no surface and no hydrogen of their own. A learned potential cooled each from a melt, at 10 K/ps from 1,900 to 700 K, at no pressure. r²SCAN relaxed the cells to zero pressure, though a cube keeps a shear stress of about 1 GPa, and aged them: it put a vacancy (neutral, and +2) or a proton at each O, or a hydride beside each metal atom, relaxed, undid that and relaxed again, and kept any form that was over 0.04 eV lower with no O–O or metal–metal bond. A wider search can still find lower ones. A sputtered or ALD film isn't made so, and its structure may differ.", "known_errors": "Against PySCF's r²SCAN with all electrons in 11 small molecules, the gradients at In, Ga and Zn were on average 10 to 12% too small with the usual potentials, and 2 to 4% with semicore ones, which free the next s and p shells. With either they were about 4% too small at O, and 3% too large at H. In four cells of amorphous InGaZnO₄, semicore potentials raised In's by 10%, Ga's by 9% and Zn's by 4%. No value here is corrected for that. In five defects' cells with the usual potentials, a cutoff of 600 eV or four k-points moved an element's in r²SCAN by under 1% on average. No larger cell was tried, and no second code has repeated a film.", "lab_check": "Against seven measured couplings of Zn, Ga and O in crystalline oxides and hydroxides, r²SCAN's median miss was 20%, which misses our bar of 15%, LAK's 20% and HSE06's 18%. r²SCAN's were 20 to 26% too small at three Ga, 43% at the one Zn, and up to 17% too large at three O. With semicore potentials, which we tried afterwards, its median miss was 18%. We found none at In or H, or in a film.", "series": "Quadrupole couplings: added H atoms in amorphous InGaZnO₄", "cell": {"name": "cell 5, site 96", "atoms_with_no_defect": "In24 Ga24 Zn24 O96", "side_Å": 12.84, "film's_density_g/cm³": 5.84}, "charge": "−1", "hydrogen_is": "a hydroxyl", "atoms_within_4_Å_of_the_defect_or_described_below,_by_their_numbers_in_this_cell,_xyz_in_Å": "H 168: 0.00 0.00 0.00; O 75: -0.24 -0.32 0.90; O 121: -0.37 -0.17 -1.73; Zn 67: -1.19 -1.69 -0.64; Ga 27: 1.02 0.37 2.12; O 105: 2.28 -0.88 -0.66; Ga 34: 1.45 -0.12 -2.16; In 17: -1.13 2.25 0.97; Ga 45: 1.80 -2.49 0.05; O 96: 2.60 0.94 1.39; O 108: 0.31 -2.99 -0.95; O 126: 0.14 1.91 2.61; O 104: 0.93 3.16 0.23; In 1: -2.39 1.94 -1.51; O 79: 1.73 1.67 -2.61; Zn 65: -1.39 -0.47 -3.37; O 72: -2.79 -1.99 -1.64; O 107: 1.61 -2.89 1.89; In 11: 0.58 3.29 -1.85; O 162: -3.49 -0.88 1.41; Zn 51: 3.90 0.08 0.00; O 165: 1.25 -0.51 3.67; Ga 43: 2.73 2.73 0.74", "about_this_form": ["This form is a minimum in r²SCAN, but not in HSE06. Relaxing it in HSE06 in our DFT code led to another structure, with a move of 0.8 Å. All values here, HSE06's included, are at r²SCAN's structure.", "Its H is bonded as at charge +1, and metals nearby trap the two further electrons. Except in Ga-rich films with no In, such forms nearly always lie over their site's form at +1 in HSE06, even with the Fermi level at the conduction edge.", "The film doesn't go back once this defect is undone, so its changes include a lasting rearrangement."], "nuclei": [{"nucleus": "²H of atom 168", "is": "a hydroxyl's H", "neighbours_(and_how_many_O_each_metal_has)": "nearest O at 0.983 and 1.78 Å; its O has Ga at 1.88 Å (4 O), Zn at 2.27 Å (5 O)", "C_Q_MHz": {"r²SCAN": 0.239, "LAK": 0.238, "HSE06": 0.241}, "η": {"r²SCAN": 0.1, "LAK": 0.1, "HSE06": 0.1}}, {"nucleus": "¹⁷O of atom 75", "is": "a hydroxyl's O", "neighbours_(and_how_many_O_each_metal_has)": "Ga at 1.88 Å (4 O), Zn at 2.27 Å (5 O); H at 0.983 Å", "from_the_defect_Å": 0.98, "in_the_perfect_film": "Ga at 1.85 Å (4 O), Ga at 1.94 Å (4 O), Zn at 1.96 Å (4 O)", "moved_from_there_Å": 0.5, "in_the_perfect_film_in_r²SCAN": {"C_Q_MHz": 5.91, "η": 0.65}, "C_Q_MHz": {"r²SCAN": 5.6, "LAK": 5.62, "HSE06": 5.7}, "η": {"r²SCAN": 0.78, "LAK": 0.85, "HSE06": 0.77}}, {"nucleus": "¹¹⁵In of atom 1", "is": "a metal with a share of the trapped electrons", "neighbours": "O at 2.13, 2.16 and 2.18 Å; nearest metal In at 2.80 Å", "from_the_defect_Å": 3.43, "in_the_perfect_film": "O at 2.06, 2.06, 2.08, 2.16 and 2.24 Å; nearest metal In at 3.16 Å", "moved_from_there_Å": 0.62, "s_electrons_gained_in_r²SCAN": 0.13, "in_the_perfect_film_in_r²SCAN": {"C_Q_MHz": 319, "η": 0.29}, "C_Q_MHz": {"r²SCAN": -265, "LAK": -272, "HSE06": -280}, "η": {"r²SCAN": 0.81, "LAK": 0.78, "HSE06": 0.81}}, {"nucleus": "¹¹⁵In of atom 17", "is": "a metal with a share of the trapped electrons", "neighbours": "O at 2.10, 2.14, 2.17 and 2.38 Å; nearest metal In at 2.80 Å", "from_the_defect_Å": 2.7, "in_the_perfect_film": "O at 2.06, 2.08, 2.10, 2.10 and 2.20 Å; nearest metal Ga at 3.15 Å", "moved_from_there_Å": 0.21, "s_electrons_gained_in_r²SCAN": 0.09, "in_the_perfect_film_in_r²SCAN": {"C_Q_MHz": -75, "η": 1.0}, "C_Q_MHz": {"r²SCAN": -263, "LAK": -279, "HSE06": -280}, "η": {"r²SCAN": 0.28, "LAK": 0.27, "HSE06": 0.27}}], "other_atoms_within_4_Å": {"columns": "the atom (and its neighbours), its distance from the defect in Å, C_Q in MHz in the perfect film in r²SCAN, the same here in r²SCAN, LAK and HSE06, and η here in r²SCAN", "rows": ["O 121 (GaZn2, was In2Zn) 1.78 3.18 -2.95 -2.84 -3.05 0.99", "Zn 67 (5 O, was 4 O) 2.16 -18.4 21.7 22.2 22.0 0.69", "Ga 27 (4 O) 2.38 10.6 -10.3 -10.4 -10.6 0.91", "O 105 (Ga2Zn) 2.53 -5.67 -5.64 -5.43 -5.79 0.91", "Ga 34 (4 O) 2.60 27.0 -10.8 -10.8 -11.2 0.48", "Ga 45 (4 O) 3.08 19.2 -15.3 -15.2 -16.0 0.69", "O 96 (InGa2Zn) 3.10 -3.31 -3.09 -2.95 -3.19 0.52", "O 108 (InGaZn2, was InGaZn) 3.15 -4.53 -2.73 -2.61 -2.85 0.91", "O 126 (In2Ga) 3.24 5.09 5.04 4.70 5.26 0.38", "O 104 (In3Ga) 3.30 2.92 2.43 2.36 2.50 0.63", "O 79 (InGaZn) 3.55 5.82 5.93 5.63 6.10 0.68", "Zn 65 (4 O) 3.68 42.7 -12.5 -12.8 -12.9 0.34", "O 72 (GaZn2, was GaZn3) 3.80 4.48 4.20 3.86 4.40 0.69", "O 107 (InGaZn2, was GaZn2) 3.81 -4.40 -4.35 -4.09 -4.56 0.79", "In 11 (5 O) 3.82 126 -62 -61 -64 0.65", "O 162 (InGa2, was Ga2Zn) 3.87 3.40 3.94 3.68 4.09 0.60", "Zn 51 (5 O) 3.90 28.0 10.5 10.7 11.0 0.32", "O 165 (InGaZn) 3.91 4.67 4.26 4.01 4.42 0.81", "Ga 43 (5 O, was 4 O) 3.93 -11.7 -11.9 -12.0 -12.3 0.49"]}, "run_times": ["r²SCAN ground state, with core levels and field gradients, in VASP, 2 runs (168 to 169 atoms): 502 to 762 s each on 16 vCPUs (AMD EPYC).", "LAK ground state, with core levels and field gradients, in VASP (169 atoms): 1,000 s on 16 vCPUs (AMD EPYC).", "HSE06 ground state, with core levels and field gradients, in VASP (169 atoms): 3,736 s on 16 vCPUs (AMD EPYC)."]}